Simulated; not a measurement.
{"formula": "SrNiGe3", "space_group": "I4mm", "property": "Bader charges", "method": {"name": "r²SCAN, with Bader's analysis of the density", "program": "our DFT code", "known_error": "In our tests on over 100 crystals, our DFT code's and VASP's mean charges of an element differed by 0.01 e in the median, and by about 0.3 e at most, in perchlorates, where our DFT code's match a calculation with all the electrons."}, "notes": ["Sites are numbered by element in the order of the structure's list, and are given only where an element's atoms differ by 0.05 e or more.", "A Bader charge is not an oxidation state: in a salt it's usually smaller, and in an alloy it also counts how the atoms share the space.", "Our own script averages the atoms' charges, and gives any maximum of the density on a bond between two like atoms of a non-metal or metalloid to those atoms.", "Electrons between the atoms, as in an electride, count as an atom's unless the density has a maximum there."], "values": {"mean_charges_e": {"Sr": 1.37, "Ni": -0.42, "Ge": -0.32}, "charges_of_unlike_sites_e": {"Ge1": -0.48, "Ge2": -0.24}, "mean_basin_volumes_Å3": {"Sr": 17.7, "Ni": 15.5, "Ge": 20.6}}, "structure": {"cell": {"a": 4.364, "c": 9.974}, "sites": [["Sr", "2a", 0, 0, 0], ["Ni", "2a", 0, 0, 0.3484], ["Ge", "2a", 0, 0, 0.586], ["Ge", "4b", 0, 0.5, 0.249]], "relaxed_in": "r²SCAN", "starting_structure": "a calculated one from the Open Quantum Materials Database"}, "ground_state": {"method": "r²SCAN", "program": "our DFT code", "energy_above_hull_meV_per_atom": 0, "magnetic_order": "none"}, "run_times": {"this_property": ["Our DFT code, r²SCAN single point with Bader charges (5 atoms, 972 k-points): 22 s on 4 vCPUs (Intel Xeon)."]}}